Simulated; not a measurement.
{"material": "amorphous Ta₀.₆Si₀.₄O₂.₃ on 4H-SiC", "family": "amorphous insulators on GaN and silicon carbide", "design": {"channel": "4H-SiC", "host": "Ta", "guest": "Si", "share": 0.4, "nitrogen": 0}, "what": "one cell of amorphous Ta₀.₆Si₀.₄O₂.₃", "formula": "Ta18O69Si12", "method": "Quenched from the melt with the learned potential PET-MAD, which also gave the vibrations, and relaxed with its cell in r²SCAN (our DFT code). The gap with vibrations is from one snapshot, so its difference from the gap at rest is noisy. A gap is at Γ. It passes over one filled level for every 20 anions, and up to as many empty ones that are spread over fewer than ten atoms. The optical permittivity is from r²SCAN in VASP.", "check_against_measurements": {"summary": "Barriers for holes were compared with 18 photoemission values from three groups, mostly of simple oxides on GaN. A change of insulator within one group's values was 0.63 eV off, against 1.03 eV for predicting no change, but among the metal oxides alone it was hardly better than predicting no change. Barriers for electrons failed the same check (1.6 eV off, no better than no change), and oxynitrides, the interface's own dipole and the other properties are unchecked.", "properties": {"barrier for holes": {"bar": "missed, with an error in a change of 0.63 eV, where 0.5 was allowed and predicting no change gives 1.03", "least_change_taken_as_resolved": "0.65 eV"}}, "failed": {"barrier for electrons": "an error in a change of 1.63 eV, against a bar of 0.50 and 1.60 for predicting no change"}}, "known_limit": "Against 12 measured cases on GaN and SiC, ten of this method's conduction edges were within about 0.8 eV, as often high as low. MgO's was about 3 eV too low, and that of an oxide of Al and Ti 1.5 eV too high. So a change in the barrier for electrons between insulators was no better than predicting none.", "caveats": ["By our own rule, a cell is partly crystallised if its cations' strongest Bragg peak is over half a perfect crystal's. Glassy ones have 0.15 to 0.4 of it, and some lie between.", "The hybrid's gaps of these glasses can miss those of real films by about 2 eV either way. Silica's is 9.9 eV against a measured 8.9 (Afanas'ev and Stesmans, 2000), and MgO's barriers on GaN are 2.3 eV for holes and 0.1 for electrons, against a measured 1.2 and 2.8 (Supardan and colleagues, 2019)."], "quench_ps": 13.8, "partly_crystallised": false, "density_g_cm3": 5.161, "optical_permittivity_zz": 3.125, "gap_ev": {"r2scan": 4.243, "hse06": 5.321, "dielectric_dependent_pbe0": 6.757, "dielectric_dependent_pbe0_with_vibrations": 6.324}, "cations": {"Si": {"anions_around": 4.0, "median_bond_angstrom": 1.622}, "Ta": {"anions_around": 5.222, "median_bond_angstrom": 1.924}}, "largest_force_left_ev_angstrom": 0.035, "structure_from_learned_potential": {"lattice_angstrom": [[11.413, 0.0, 0.0], [0.0, 11.413, 0.0], [0.0, 0.0, 11.413]], "sites_fractional": [["Si", 0.1698, 0.584, 0.5181], ["O", 0.0592, 0.0772, 0.8445], ["O", 0.1568, 0.9433, 0.5343], ["O", 0.6693, 0.7092, 0.5614], ["Si", 0.3772, 0.1883, 0.462], ["Ta", 0.9154, 0.756, 0.7919], ["Ta", 0.5251, 0.7866, 0.5406], ["Ta", 0.8964, 0.0749, 0.8734], ["O", 0.9001, 0.5852, 0.1003], ["O", 0.1766, 0.5104, 0.91], ["O", 0.214, 0.7419, 0.7906], ["Ta", 0.915, 0.4442, 0.4632], ["O", 0.2507, 0.5502, 0.6315], ["O", 0.4776, 0.266, 0.1065], ["O", 0.0541, 0.5085, 0.5267], ["Ta", 0.9225, 0.8403, 0.2951], ["Ta", 0.4003, 0.4887, 0.4256], ["O", 0.4549, 0.1573, 0.3491], ["Si", 0.8152, 0.3592, 0.9139], ["O", 0.1083, 0.3316, 0.7514], ["O", 0.0514, 0.8506, 0.2012], ["O", 0.4725, 0.6021, 0.5062], ["O", 0.9032, 0.1614, 0.725], ["O", 0.3383, 0.2039, 0.8054], ["O", 0.8725, 0.2556, 0.19], ["Si", 0.5193, 0.5743, 0.1684], ["O", 0.3913, 0.3314, 0.4817], ["O", 0.2474, 0.5411, 0.4051], ["Ta", 0.2615, 0.593, 0.7941], ["Si", 0.0683, 0.8335, 0.5384], ["Si", 0.6302, 0.3755, 0.7257], ["O", 0.6074, 0.2037, 0.9253], ["O", 0.4926, 0.5019, 0.0507], ["O", 0.1578, 0.9548, 0.0343], ["Si", 0.1539, 0.0849, 0.5387], ["Si", 0.3706, 0.0935, 0.7197], ["O", 0.8451, 0.2239, 0.94], ["Ta", 0.194, 0.8075, 0.1027], ["O", 0.4722, 0.7072, 0.1812], ["O", 0.0059, 0.7985, 0.6625], ["Ta", 0.156, 0.1103, 0.0937], ["O", 0.2884, 0.8231, 0.2356], ["O", 0.6313, 0.4994, 0.6544], ["O", 0.0207, 0.1302, 0.5276], ["O", 0.6528, 0.1248, 0.1834], ["O", 0.7125, 0.3964, 0.0095], ["Ta", 0.3877, 0.82, 0.8374], ["O", 0.425, 0.1205, 0.5814], ["O", 0.9597, 0.0744, 0.0457], ["O", 0.1462, 0.7216, 0.502], ["O", 0.4091, 0.6377, 0.8374], ["O", 0.8076, 0.4829, 0.3428], ["Ta", 0.0395, 0.5279, 0.0125], ["O", 0.4877, 0.9447, 0.2274], ["O", 0.4264, 0.7858, 0.6636], ["Ta", 0.5982, 0.0378, 0.9137], ["Si", 0.7269, 0.6026, 0.6359], ["O", 0.1319, 0.6567, 0.0864], ["O", 0.3202, 0.803, 0.991], ["O", 0.8907, 0.899, 0.8598], ["O", 0.451, 0.8023, 0.3952], ["O", 0.7796, 0.7784, 0.2298], ["O", 0.8369, 0.552, 0.5677], ["O", 0.8586, 0.9999, 0.2562], ["O", 0.0523, 0.4037, 0.124], ["O", 0.1752, 0.2266, 0.9834], ["Ta", 0.1676, 0.2056, 0.8133], ["O", 0.3304, 0.9653, 0.7768], ["Si", 0.8978, 0.1739, 0.586], ["Si", 0.4304, 0.8211, 0.2556], ["O", 0.9602, 0.8703, 0.4545], ["Ta", 0.8141, 0.6116, 0.2324], ["O", 0.6569, 0.5774, 0.19], ["Ta", 0.4805, 0.1113, 0.1855], ["O", 0.2158, 0.1159, 0.6636], ["O", 0.7588, 0.3739, 0.7856], ["O", 0.5374, 0.8732, 0.8742], ["Ta", 0.5542, 0.3532, 0.9872], ["O", 0.8747, 0.3075, 0.5421], ["O", 0.7493, 0.0234, 0.9948], ["Ta", 0.8158, 0.1051, 0.1414], ["O", 0.4601, 0.4954, 0.2759], ["O", 0.7237, 0.0404, 0.7696], ["O", 0.0848, 0.1903, 0.2205], ["O", 0.0092, 0.367, 0.3458], ["O", 0.2412, 0.1468, 0.4445], ["O", 0.6191, 0.2572, 0.6459], ["O", 0.3026, 0.1041, 0.1612], ["Si", 0.0036, 0.3073, 0.2193], ["O", 0.7781, 0.6711, 0.7532], ["O", 0.5133, 0.0744, 0.7611], ["Ta", 0.6386, 0.0864, 0.6358], ["O", 0.5887, 0.9419, 0.5605], ["O", 0.527, 0.3912, 0.8248], ["O", 0.9415, 0.6734, 0.3289], ["O", 0.7802, 0.1013, 0.546], ["O", 0.9923, 0.6646, 0.8939], ["O", 0.4847, 0.0407, 0.0266], ["O", 0.9304, 0.4384, 0.9217]]}, "structure_after_r2scan": {"lattice_angstrom": [[12.056, -0.469, 0.198], [-0.469, 11.001, 0.02], [0.198, 0.02, 11.418]], "sites_fractional": [["Si", 0.1781, 0.5971, 0.4927], ["O", 0.0669, 0.1462, 0.879], ["O", 0.1354, 0.9582, 0.5697], ["O", 0.6735, 0.7154, 0.5525], ["Si", 0.3694, 0.1795, 0.4706], ["Ta", 0.914, 0.7641, 0.7895], ["Ta", 0.5314, 0.7795, 0.5407], ["Ta", 0.9153, 0.0998, 0.8656], ["O", 0.8786, 0.5703, 0.1042], ["O", 0.1325, 0.549, 0.89], ["O", 0.2268, 0.7333, 0.7553], ["Ta", 0.9177, 0.4688, 0.4393], ["O", 0.2576, 0.5511, 0.5961], ["O", 0.5106, 0.267, 0.1239], ["O", 0.059, 0.5245, 0.5024], ["Ta", 0.9239, 0.8203, 0.3115], ["Ta", 0.3842, 0.4884, 0.4391], ["O", 0.4578, 0.1577, 0.3661], ["Si", 0.8085, 0.3685, 0.8978], ["O", 0.2225, 0.3863, 0.775], ["O", 0.0505, 0.8426, 0.2199], ["O", 0.4812, 0.5941, 0.5101], ["O", 0.9305, 0.1739, 0.7098], ["O", 0.3551, 0.1847, 0.7927], ["O", 0.8774, 0.2276, 0.1801], ["Si", 0.5068, 0.5586, 0.179], ["O", 0.3778, 0.3267, 0.4986], ["O", 0.2559, 0.5584, 0.3817], ["Ta", 0.2468, 0.5702, 0.7725], ["Si", 0.0725, 0.8276, 0.5475], ["Si", 0.633, 0.3712, 0.7173], ["O", 0.6047, 0.1998, 0.9273], ["O", 0.4894, 0.4945, 0.0536], ["O", 0.1633, 0.9747, 0.064], ["Si", 0.1394, 0.1027, 0.5425], ["Si", 0.3984, 0.0707, 0.7219], ["O", 0.8428, 0.2341, 0.9295], ["Ta", 0.1873, 0.8101, 0.1181], ["O", 0.4644, 0.6942, 0.1943], ["O", 0.0181, 0.7608, 0.666], ["Ta", 0.2027, 0.1346, 0.1101], ["O", 0.2875, 0.8071, 0.239], ["O", 0.6416, 0.4971, 0.6427], ["O", 0.0195, 0.1394, 0.5001], ["O", 0.6577, 0.1137, 0.2125], ["O", 0.7136, 0.4085, 0.9954], ["Ta", 0.3699, 0.8007, 0.8382], ["O", 0.399, 0.0979, 0.5828], ["O", 0.909, 0.0402, 0.026], ["O", 0.161, 0.7413, 0.4894], ["O", 0.3779, 0.6166, 0.8433], ["O", 0.7856, 0.4566, 0.3438], ["Ta", 0.014, 0.5465, 0.0037], ["O", 0.481, 0.9378, 0.2382], ["O", 0.4505, 0.7764, 0.6747], ["Ta", 0.5879, 0.0241, 0.9298], ["Si", 0.7336, 0.6109, 0.6217], ["O", 0.1127, 0.6578, 0.098], ["O", 0.2881, 0.8015, 0.9863], ["O", 0.9055, 0.9276, 0.8113], ["O", 0.4403, 0.7944, 0.4083], ["O", 0.7788, 0.7568, 0.259], ["O", 0.84, 0.568, 0.5514], ["O", 0.86, 0.9752, 0.2636], ["O", 0.0312, 0.3986, 0.0864], ["O", 0.2456, 0.2355, 0.9846], ["Ta", 0.2079, 0.228, 0.8154], ["O", 0.3265, 0.9509, 0.771], ["Si", 0.9123, 0.1878, 0.5718], ["Si", 0.4206, 0.8077, 0.2685], ["O", 0.967, 0.8507, 0.4666], ["Ta", 0.7898, 0.5869, 0.2354], ["O", 0.6387, 0.5646, 0.1985], ["Ta", 0.499, 0.1115, 0.2063], ["O", 0.17, 0.1684, 0.6642], ["O", 0.7553, 0.3665, 0.7709], ["O", 0.5097, 0.8629, 0.8906], ["Ta", 0.5628, 0.354, 0.9856], ["O", 0.8959, 0.3258, 0.5318], ["O", 0.7026, 0.9916, 0.0266], ["Ta", 0.8036, 0.0714, 0.15], ["O", 0.447, 0.4766, 0.2888], ["O", 0.7284, 0.05, 0.7837], ["O", 0.0921, 0.2084, 0.1992], ["O", 0.9938, 0.3851, 0.3136], ["O", 0.2383, 0.1404, 0.4456], ["O", 0.6185, 0.2483, 0.6371], ["O", 0.3237, 0.1222, 0.1943], ["Si", 0.9967, 0.3061, 0.1961], ["O", 0.7808, 0.677, 0.7429], ["O", 0.5254, 0.0562, 0.7565], ["Ta", 0.6626, 0.0826, 0.6441], ["O", 0.5999, 0.9452, 0.5583], ["O", 0.5386, 0.3866, 0.8208], ["O", 0.9292, 0.6414, 0.3334], ["O", 0.7955, 0.1074, 0.5484], ["O", 0.969, 0.7054, 0.9212], ["O", 0.4802, 0.0436, 0.0442], ["O", 0.9148, 0.4646, 0.8936]]}, "run_times": ["r²SCAN and HSE06 on the channel's crystal in our DFT code (8 atoms): 8 s on 16 vCPUs (Intel Xeon).", "melt, quench and vibrations of the glass with PET-MAD, 6 runs (99 atoms): 1,942 to 2,043 s each on 4 vCPUs (AMD EPYC).", "r²SCAN relaxation of the glass in our DFT code, 6 runs (99 atoms): 217 to 488 s each on 16 vCPUs (AMD EPYC, Intel Xeon).", "levels of the glass in our DFT code, once with HSE06 and twice with dielectric-dependent PBE0, 6 runs (99 atoms): 219 to 528 s each on 16 vCPUs (AMD EPYC, Intel Xeon).", "melt and quench of the insulator on the channel with PET-MAD, 10 runs (279 atoms): 925 to 2,031 s each on 16 vCPUs (AMD EPYC, Intel Xeon).", "r²SCAN relaxation of the stack in our DFT code, 10 runs (375 atoms): 217 to 557 s each on 16 vCPUs (AMD EPYC, Intel Xeon)."]}